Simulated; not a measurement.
{"formula": "FeSb2O4", "space_group": "P4_2/mbc", "property": "the optical frequencies, with the atoms that move in each", "method": {"name": "lattice dynamics at Γ, starting from the crystal as relaxed in r²SCAN+D4", "program": "our DFT code", "run_in": "r²SCAN+D4", "as_run": ["Our DFT code calculated the vibrations at Γ from displacements in r²SCAN+D4, for the relaxed crystal, in its magnetic order."], "in_general": "The harmonic frequencies at the zone centre of the primitive cell are calculated in the ground state's own method and magnetic order, for a metal or an insulator. They leave out the longitudinal shift, anharmonicity and the rest of the zone, so they can't show that a crystal is stable. Against 15 or more crystals' measurements, r²SCAN's and HSE06's highest frequency was typically 2 or 3% off, more if soft. Our DFT code gives the force constants, or VASP the forces on displaced atoms, from which our own scripts take them. The scripts impose the crystal's symmetry and the acoustic sum rule, and find the modes.", "caveats": ["An imaginary frequency means that in r²SCAN+D4 the crystal would distort along that vibration."]}, "notes": ["Our DFT code calculated the vibrations at Γ from displacements in r²SCAN+D4, for the relaxed crystal, in its magnetic order."], "caution": "Some of these results are doubtful; see the notes after them.", "values": {"lowest_optical_vibration_at_Γ_in_cm⁻¹": -72, "highest_vibration_at_Γ_without_the_longitudinal_shift_in_cm⁻¹": 713}, "structure": {"cell": {"a": 8.601, "c": 5.858}, "sites": [["Fe", "4d", 0, 0.5, 0.25], ["Sb", "8h", 0.1644, 0.1741, 0], ["O", "8g", 0.1777, 0.6777, 0.25], ["O", "8h", 0.14, 0.3995, 0]], "relaxed_in": "r²SCAN+D4", "starting_structure": "a measured one from the Crystallography Open Database"}, "notes_on_the_results": {"notes": ["Optical vibrations at Γ in cm⁻¹, each with the element that has the largest share of its kinetic energy: 72i (×2, 95% O), 46 (×2, 90% Sb), 52 (69% Sb), 54 (79% Sb), 67 (81% Sb), 78 (×2, 54% Sb), 81 (×2, 80% Sb), 88 (52% O), 89 (83% Sb), 106 (54% O), 112 (87% Sb), 119 (92% Sb), 126 (84% Sb), 131 (×2, 61% Sb), 134 (×2, 43% Fe), 138 (50% O), 144 (×2, 44% O), 157 (73% Sb), 166 (60% O), 175 (82% Sb), 178 (×2, 73% O), 179 (64% O), 182 (87% Sb), 194 (92% Sb), 200 (×2, 75% Fe), 200 (65% Fe), 220 (×2, 46% Fe), 239 (×2, 53% Fe), 248 (85% O), 253 (×2, 54% O), 279 (47% Fe), 300 (77% O), 302 (78% O), 305 (74% O), 315 (×2, 78% O), 341 (×2, 50% O), 343 (64% O), 353 (83% O), 378 (89% O), 385 (82% O), 402 (×2, 89% O), 428 (100% O), 448 (×2, 87% O), 461 (90% O), 465 (×2, 96% O), 471 (92% O), 495 (98% O), 509 (92% O), 564 (×2, 93% O), 565 (×2, 93% O), 569 (93% O), 570 (93% O), 583 (93% O), 601 (×2, 93% O), 605 (94% O), 630 (95% O), 670 (92% O), 688 (94% O), 691 (×2, 94% O), 713 (94% O). In a polar crystal these are the transverse frequencies.", "An imaginary frequency means that in r²SCAN+D4 the crystal would distort along that vibration. Moving the atoms along the vibration at 72i cm⁻¹ would lower the space group to C2/c or P2_1/c, or further, depending on how its components are combined.", "By site, the lowest vibration's kinetic energy is 52% O2 and 43% O1.", "With an imaginary vibration, no element's frequency in step with its copies is given, nor the root mean square of all."]}, "run_times": {"this_calculation": ["Our DFT code, r²SCAN+D4 finite-difference Γ-point phonons with their ground state (28 atoms, 90 k-points, spin-polarised): 25 min on 16 vCPUs (AMD EPYC)."]}}